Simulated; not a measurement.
{"formula": "ScNb2Al4", "space_group": "I4/mmm", "property": "surface energy and work function", "of": {"face": "(1 0 1)", "termination": "2 Al, with Nb at 0.22 Å beneath it as cut"}, "method": {"name": "r²SCAN on a slab", "program": "dft", "known_error": "In our r²SCAN tests, work functions were 0.2 eV too low on average and up to 0.7 (37 faces of 16 crystals), and five elements' mean surface energies within 21% of measurement; compounds' are untested."}, "notes": ["The surface stress is rough: in our test on one face of a metal, it went from 0.8 to 1.9 N/m with the mesh and the thickness.", "The cut breaks 13.6 Al–Al (2.66 to 2.91 Å), 13.6 Nb–Al (2.80 Å), 13.6 Sc–Al (3.31 Å) and 3.4 Nb–Nb (2.72 Å) bonds per nm², for the two new faces together.", "The slab is bare and stoichiometric. A learned potential (PET-OMat) chose its cut and starting positions, from which r²SCAN relaxed it. A reconstruction may have been missed, and no other thickness was tried."], "values": {"surface_energy_J_per_m2": 1.92, "work_function_eV": 4.52, "tensile_surface_stress_averaged_over_directions_N_per_m": 1.2, "outer_atoms_move_out_from_slab_middle_A": {"Al": -0.1}}, "structure": {"cell": {"a": 6.766, "c": 5.448}, "sites": [["Sc", "2a", 0, 0, 0], ["Nb", "4d", 0, 0.5, 0.25], ["Al", "8h", 0.3031, 0.3031, 0]], "relaxed_in": "r²SCAN", "starting_structure": "a calculated one, made by putting other elements into a structure from the Materials Project or the Crystallography Open Database and relaxing it with the learned potential PET-OMat", "slab": {"atoms": 28, "thickness_A": 17.0, "surface_cell": {"a": 5.51, "b": 5.51, "gamma": 75.8}}}, "ground_state": {"method": "r²SCAN", "program": "dft", "energy_above_hull_meV_per_atom": 17, "magnetic_order": "none"}, "notes_on_the_results": {"notes": ["Another cut of this face gives 1.94 J/m²."]}, "run_times": {"this_property": ["The learned potential PET-OMat, first guess at the structure, which DFT may not use (7 atoms): 7 s on 4 vCPUs (AMD EPYC).", "The learned potential PET-OMat, screening and relaxations of candidate slabs, 3 runs (at most 112 atoms): from 39 s (1 face) to 2.9 min (12 faces) on 16 vCPUs, summing to 4.6 min.", "r²SCAN relaxation in a fixed cell (21 atoms, 49 k-points, cell with vacuum, 4 steps): 45 s on 4 vCPUs (Intel Xeon Platinum 8488C).", "r²SCAN relaxation in a fixed cell, 3 runs (cell with vacuum): from 22 s (28 atoms, 42 k-points, 4 steps) to 54 s (56 atoms, 28 k-points, 6 steps) on 16 vCPUs, summing to 2.0 min.", "r²SCAN single point, 5 runs: from 21 s (7 atoms, 1,600 k-points) to 76 s (14 atoms, 800 k-points) on 4 vCPUs, summing to 3.5 min.", "r²SCAN single point, 3 runs (cell with vacuum): from 23 s (28 atoms, 80 k-points) to 2.6 min (56 atoms, 50 k-points) on 16 vCPUs (Intel Xeon), summing to 3.5 min.", "Together these used 3.0 vCPU-hours.", "These runs were for 4 cuts of its faces together."]}}